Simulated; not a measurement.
{"formula": "Ag6OF4", "space_group": "Cc", "property": "orbital make-up of the electronic states", "method": {"name": "r²SCAN, with Löwdin's projections of the states", "program": "our DFT code", "known_error": "In our tests on 61 crystals, our DFT code and VASP agreed within 0.05 eV on a centre and 1 point on a share nine times in ten, but another choice of orbitals often changes a share by 10 to 60% of itself, and typically moves a centre by 0.1 eV, or by 0.3 for an early metal's d and 0.7 for a metal's p."}, "notes": ["Our DFT code projects the states on free atoms' orbitals, made orthogonal by Löwdin's method, and our own script averages over energy, so counts and shares are approximate.", "A shell's centre is the mean energy of the middle 80% of its filled states, over all its element's atoms, and its marks are the means around their 10% and 90% points. Its count includes its share of the bonds, so a formally empty shell has one too.", "What a shell has below the lowest energy that is counted, as in the 2s bands of N, O and F, is left out, so its count can be short.", "Energies are from the valence-band top, and states are counted down to −12 eV. A shell may have gaps between its marks, so its centre is a mean and needn't be a level. Weight in a distant band can pull a mark far out, and the centre too.", "The shares of the highest filled and the lowest empty state are means over any states that are degenerate with them. Those within 0.3 eV can differ, since a flatter band nearby can outweigh that state.", "The remaining notes are on the crystal's structure and ground state.", "r²SCAN puts Cu's and Ag's filled d levels too high, so such a compound's gap is typically 1 to 2 eV too narrow, and can close."], "caution": "Some of these results are doubtful; see the notes after them.", "structure": {"cell": {"a": 10.208, "b": 6.476, "c": 10.427, "beta": 102.3}, "sites": [["Ag", "4a", 0, 0.0211, 0], ["Ag", "4a", 0.0783, 0.224, 0.7923], ["Ag", "4a", 0.0914, 0.3984, 0.5422], ["Ag", "4a", 0.1995, 0.1839, 0.3449], ["Ag", "4a", 0.3338, 0.1628, 0.0937], ["Ag", "4a", 0.4165, 0.2813, 0.7813], ["O", "4a", 0.4251, 0.4419, 0.1815], ["F", "4a", 0.1135, 0.2826, 0.1319], ["F", "4a", 0.2232, 0.4244, 0.896], ["F", "4a", 0.2711, 0.1613, 0.5775], ["F", "4a", 0.4061, 0.0185, 0.3689]], "relaxed_in": "r²SCAN", "starting_structure": "a calculated one from the Alexandria database"}, "values": {"filled_shells": {"Ag 4d": {"electrons_per_atom": 9.8, "centre_eV": -2.6, "lower_mark_eV": -4.7, "upper_mark_eV": -1.2}, "O 2p": {"electrons_per_atom": 5.0, "centre_eV": -3.14, "lower_mark_eV": -5.8, "upper_mark_eV": -0.3}, "F 2p": {"electrons_per_atom": 5.7, "centre_eV": -4.21, "lower_mark_eV": -5.5, "upper_mark_eV": -1.5}}, "shares_within_0.3_eV_of_the_valence_band_top_percent": {"Ag 4d": 53, "O 2p": 25, "F 2p": 12, "the rest": 10}, "shares_within_0.3_eV_of_the_conduction_band_bottom_percent": {"Ag 4d": 35, "O 2p": 16, "F 2p": 8, "the rest": 41}, "shares_of_the_highest_filled_state_percent": {"Ag 4d": 56, "O 2p": 20, "F 2p": 15, "the rest": 9}, "shares_of_the_lowest_empty_state_percent": {"Ag 4d": 40, "O 2p": 15, "F 2p": 8, "the rest": 38}}, "ground_state": {"method": "r²SCAN", "program": "our DFT code", "energy_above_hull_meV_per_atom": 58, "magnetic_order": "none"}, "notes_on_the_results": {"notes": ["The rest of the states lies in shells that aren't named, such as most elements' outer s, or in no orbital, as between the atoms. At the conduction-band bottom it is so large that the named shells are a poor description. Most metals' empty p shells aren't projected on, so their neighbours' counts and shares take in part of that weight."]}, "run_times": {"this_property": ["Our DFT code, r²SCAN single point with density of states (22 atoms, 108 k-points, 600-point k-mesh for the density of states): 2.0 min on 16 vCPUs (AMD EPYC)."]}}